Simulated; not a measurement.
{"formula": "MgHgSn2P4", "space_group": "I-4", "property": "point defect", "of": {"defect": "Mg on Sn's site", "site": ["Sn", "2d", 0, 0.5, 0.75]}, "method": {"name": "r²SCAN+rVV10 supercell at one k-point, searched from several starting structures in PBEsol, corrected for its size, and set against HSE06's band edges", "program": "VASP 6.6.1, with our DFT code for the band edges and the permittivity, and pydefect 0.10.1 for the correction"}, "notes": ["Charges from +2 to −2 were calculated, in a supercell of 48 atoms whose images lie 10.9 Å apart. There, at one mean-value k-point, away from Γ, VASP relaxed 18 defect structures with PBEsol, and then, with r²SCAN+rVV10, the best at each charge that the defect held. A relaxation stops, often at its first step in the second functional, once it is predicted to gain under 4 meV more in the first or 8 meV in the second, and that gain is counted. One that runs out of steps may have up to 50 meV left. The size correction (after Kumagai and Oba) uses a static permittivity of 13.6 to 13.9 by axis. Of two sites it is on the one that is lowest at a charge of −2, by 0.01 eV in PBEsol. Its other charges were started only there, and on another site its levels may differ.", "Only the nearest neighbours are listed, so longer bonds may be left out.", "The remaining notes are on the crystal's structure and ground state.", "Without spin–orbit coupling, a narrow gap in r²SCAN+rVV10 of a compound of Sb, Te, Hg or Tl can be too wide as well as too narrow."], "caution": "Some of these results are doubtful; see the notes after them.", "structure": {"cell": {"a": 5.889, "c": 11.505}, "sites": [["Mg", "2a", 0, 0, 0], ["Hg", "2c", 0, 0.5, 0.25], ["Sn", "2b", 0, 0, 0.5], ["Sn", "2d", 0, 0.5, 0.75], ["P", "8g", 0.2457, 0.2527, 0.6237]], "relaxed_in": "r²SCAN+rVV10", "starting_structure": "a calculated one from the Open Quantum Materials Database"}, "values": {"host_band_gap_eV": 1.35, "stable_charges": [0, -1, -2], "further_charges_may_be_stable": true, "transition_levels": [{"charges": "0/-1", "above_valence_band_eV": null, "below_conduction_band_eV": null}, {"charges": "-1/-2", "above_valence_band_eV": 0.37, "below_conduction_band_eV": 0.98}], "formation_energy_with_fermi_level_at_valence_band_top_eV": {"0": null, "-1": 2.64, "-2": 3.02}, "formation_energy_with_fermi_level_in_mid_gap_eV": 1.67, "growth_for_these_energies": {"favours_the_defect": "most", "chemical_potentials_from_elements_at_0_K_eV": {"Mg": -1.25, "Sn": 0.0}, "in_equilibrium_with": ["the phases into which the crystal would decompose, in its place", "elemental Sn", "solid MgP₄ from the Materials Project", "solid MgSnP₂ from the Materials Project"]}, "opposite_growth": {"chemical_potentials_from_elements_at_0_K_eV": {"Mg": -1.48, "Sn": 0.0}, "in_equilibrium_with": ["the phases into which the crystal would decompose, in its place", "elemental Sn", "solid MgP₄ from the Materials Project", "solid SnP from our own calculations"], "adds_to_formation_energy_eV": 0.22}, "unpaired_electrons": {"-1": 1, "-2": 0}}, "ground_state": {"method": "r²SCAN+rVV10", "program": "our DFT code", "energy_above_hull_meV_per_atom": 43, "magnetic_order": "none"}, "notes_on_the_results": {"notes": ["Aligned by the mean electrostatic potential, HSE06's valence-band top lies 0.23 eV below r²SCAN+rVV10's, and its conduction-band bottom 0.13 eV above r²SCAN+rVV10's, whose gap is 0.98 eV with the supercell's settings. These values leave out spin–orbit coupling, which narrows the ground state's gap by 0.02 eV. Unless it is said below, a deep level stays put while those edges move, so its depth changes by that edge's shift.", "The level (0/−1) isn't given: a further hole may well be held like the one before it, but this method can't show how deeply. It isn't known whether the defect can turn positive. At a charge of −1 the hole has a wide orbital made of the band's own states, so that hole's energy is counted from the valence-band top, and moves with it from r²SCAN to HSE06.", "At a charge of −2, it has 4 P at 2.49 Å, where Sn had 4 P at 2.51 Å. At a charge of −1, with one unpaired electron and 40% of the atoms' spin on four P, it has 4 P at 2.48 to 2.53 Å, where Sn had 4 P at 2.51 Å.", "These energies put the crystal 43 meV per atom above its competing phases of other formulas, so it is taken as level with them, which narrows the chemical potentials' range or fixes them.", "The following capture's numbers are only for information, and aren't settled, since a carrier has a wide orbital, which so small a cell confines. At a charge of −1 the defect can capture an electron from the conduction-band bottom, which frees 0.98 eV. The atoms then move, by 1.0 amu^½ Å in mass-weighted distance, and give 0.08 eV to phonons, so the emission peaks at 0.90 eV. Of that relaxation, 0.04 eV is the correction for the cell's size, mostly for the ions' polarisation beyond it. The motion and its forces are only those within the cell. They relax too little within the cell for the phonons' energy to be told from noise, but by a classical estimate the band is 0.15 eV wide at half its height at 300 K. As it came, that energy is 31 meV, for a Huang–Rhys factor of 2.5, which is only for information. The two states' parabolas cross 2.7 eV up, which is the classical barrier to capture without light. Any error in HSE06's gap passes into these energies.", "These further numbers aren't settled. By r²SCAN+rVV10's own states, at +2, +1, 0, −1 and −2, (0/−1) lies 0.84 eV inside the valence band. A carrier in a wide orbital is counted from its band edge there, and moves with it from r²SCAN to HSE06. The energy of so spread a hole depends on the cell. At its one k-point, the perfect crystal's highest filled level lies 0.15 eV below the valence-band top.", "These numbers aren't settled, and are only for information. With the Fermi level at the valence-band top, the formation energy came out at 3.45 eV at a charge of +2 and 2.61 eV or less at 0. A bound isn't a run's energy, but that of the next charge with a weakly bound carrier added.", "With the Fermi level at the valence-band top, the formation energy is 2.79 eV at a charge of +1. By these runs that charge is never stable, and in a larger cell the defect may not keep it."], "on_the_method": {"known_error": "This sort of defect wasn't checked systematically, but donors' levels deeper than 0.1 eV were 0.4 eV from measured ones on average, and anion vacancies' 0.6 eV; formation energies were 0.5 eV off for Schottky and Frenkel pairs, nearly all in halides, and a like calculation of neutral oxygen vacancies was 0.8 eV off."}}, "run_times": {"this_property": ["Our DFT code, r²SCAN single point, 2 runs (8 atoms): 6 s (4×4×4 k-mesh) and 10 s (200 k-points) on 4 vCPUs (AMD EPYC).", "Our DFT code, r²SCAN single point with band energies, 2 runs (8 atoms, 4×4×4 k-mesh): 6 s (bands at 18 k-points) and 11 s (bands at 62 k-points) on 4 vCPUs (AMD EPYC).", "Our DFT code, HSE06 single point with band energies (8 atoms, 75 k-points, bands at 2 k-points): 27 s on 16 vCPUs (AMD EPYC 9R45).", "Our DFT code, r²SCAN single point with band energies (8 atoms, 5×5×5 k-mesh, bands at 4 k-points): 28 s on 4 vCPUs (AMD EPYC 7R43).", "Our DFT code, r²SCAN DFPT Γ-point phonons, permittivity and Born charges with their ground state (8 atoms, 128 k-points, 9×9×9 k-mesh for the density and further k-points of its own for the field's response): 85 s on 16 vCPUs (Intel Xeon).", "pydefect, finite-size charge corrections, 20 runs: 2 to 3 s each on 4 vCPUs (AMD EPYC), summing to 44 s.", "Its runs, timed or not, include those on the perfect crystal, and any on an element, but not those behind its hull of competing phases."]}}